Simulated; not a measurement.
{"subject": "SnO₂ with I on 3.12% of the O sites (1.7×10²¹ cm⁻³)", "series": ["Dopants on 3.12% of the O sites of SnO₂ (1.7×10²¹ cm⁻³)", "I on O in SnO₂"], "host": {"name": "SnO₂", "space_group": "P4_2/mnm", "conventional_vectors_ang": {"a": [4.759, 0.0, 0.0], "b": [0.0, 4.759, 0.0], "c": [0.0, 0.0, 3.201]}, "about": "Its lattice was relaxed beforehand in our DFT code, with r²SCAN.", "conduction_edge_at": "Γ", "valence_edge_at": "Γ"}, "cell": {"about": "One neutral dopant in a periodic cell with the undoped lattice, so the dopants form an ordered array, all of them substitutional, with no pairs, clusters or compensating defects. It doesn't show whether so much can be dissolved, or how much of it would be active in a real sample. In particular, one neutral dopant can't form a negative DX centre by taking another's electron.", "formula": "Sn16O31I", "nearest_dopants_apart_ang": 9.3, "vectors_ang": [[4.759, 4.759, 6.402], [-4.759, 4.759, -6.402], [-4.759, -4.759, 6.402]]}, "structure": {"method": "r²SCAN in VASP 6.6.1 (our patched build), on a k-mesh of 3×3×3, through Γ, with our own optimiser. PBEsol first relaxed 6 starts with no symmetry in a cell of 72 atoms: the dopant on its site, with its neighbours moved out or in, with a bond broken in either of two ways, and shaken. r²SCAN then relaxed the lowest few there, each with the symmetry that it nearly had, and the best once more with no symmetry and a bond stretched. The lowest, and up to three others that might be lower at this concentration, were then relaxed in this cell. A form with less symmetry is taken only if it's lower by about 0.03 eV. In r²SCAN, a dopant whose valence differs from the replaced atom's began with a moment, and unless one is given lost it, or was lower without it. A hybrid's own relaxation, which wasn't run, might trap a carrier that this leaves free.", "site": "O site, beside 3 Sn", "point_group": "m", "keeps_the_site's_symmetry": false, "dopant's_move_ang": 0.64, "bonds_ang": ["Sn 2.535", "Sn 2.603", "Sn 2.603"], "the_replaced_atom's_bonds_ang": ["Sn 2.058", "Sn 2.067", "Sn 2.067"], "atoms_near_the_dopant_ang": ["I 0.000 0.000 0.000", "Sn -2.299 -1.068 0.000", "Sn 0.805 1.747 1.754", "Sn 0.805 1.747 -1.754", "O -1.037 -1.998 -1.568", "O -1.037 -1.998 1.568", "O 2.277 0.212 1.630", "O 2.277 0.212 -1.630", "O 1.591 -2.419 0.000", "O 1.482 2.554 0.000", "O -2.723 0.083 1.619", "O -2.723 0.083 -1.619", "O -0.247 0.511 3.123", "O -0.247 0.511 -3.123", "Sn 3.056 -0.914 0.000", "O -0.865 2.917 1.612", "O -0.865 2.917 -1.612", "Sn -1.729 -0.882 -3.144", "Sn -1.729 -0.882 3.144", "Sn 0.581 -3.300 -1.598", "Sn 0.581 -3.300 1.598", "O -3.272 2.442 0.000", "O 1.446 -2.263 -3.175", "O 1.446 -2.263 3.175"], "other_forms": [{"energy_over_it_eV": 0.2, "site": "O site, beside 3 Sn", "point_group": "mm2", "keeps_the_site's_symmetry": true, "dopant's_move_ang": 0.09, "bonds_ang": ["Sn 2.498", "Sn 2.560", "Sn 2.560"]}], "notes": ["Here the host is distorted throughout the cell, which changes its bands too.", "Another site or form lies close, and the other methods might prefer it."]}, "lattice_strain": {"method": "r²SCAN in VASP 6.6.1 (our patched build): the doped cell's stress, less the undoped cell's and corrected for the plane waves' cutoff and the forces left on its atoms, over the host's stiffness. This is the strain that would free the cell, to first order, averaged over the dopant's orientations. It includes the free carriers' own effect. The bands below are at the undoped lattice, and the gap's further change is the undoped host's under this strain, in r²SCAN.", "known_error": "Against measured lattices, for 17 dopants in Si, Ge, diamond, GaAs, GaSb and two oxides, the median error in the strain over the dopants' density was 0.25 Å³, or 9%, with every sign right, which passed our check. In those oxides, Nb's in SrTiO₃ was 1% too large, and Sn's in In₂O₃ 37% too small. It has no layered host.", "mean_linear_strain_percent": 1.61, "by_axis_percent": {"across c": 1.871, "along c": 1.087}, "linear_strain_over_the_dopants'_density_ang3": 9.34, "gap's_further_change_eV": -0.539}, "bands": {"method": "Each method is a self-consistent run in VASP 6.6.1 (our patched build) on the structure above, with a Gaussian smearing of 0.08 eV and no spin–orbit coupling. Our own script unfolds its orbitals by projecting them on the host's Bloch states. A doped cell's band edge is where most of the weight of the host's edge state has gone, so the dopant's own states may lie in the gap beyond it. Where the dopant splits degenerate states, an edge or valley is the mean of those that fold onto one k-point of the cell. Changes are from the same cell with no dopant, and an edge's own shift is against the mean potential at the cores of the host's atoms beyond the dopant's neighbours. A share on an atom is that of the weight within all the atoms' spheres. Carriers count as free where over half of their orbital (or 35%, if that gives a whole number of them) lies on the host's few states nearest the edge, or nearly all on its nearest dozen, and the edge itself holds some. Two filled orbitals that share one such state evenly count as one. The plane waves reach 430 eV, with the PAW files I_GW, O_GW and Sn_d. The undoped host's Fermi surface for that many carriers comes from fine k-meshes of its primitive cell, in the same method, at 0 K, and gives the rigid bands' values. The unfolded band's shift and slope at one pair of k-points then give the values with the dopant, and those with the same carriers in a uniform background in its place. Those points lie away from the array's Bragg planes, on HSE06's surface for the nearest of 0.5, 1, 2 or 3 carriers in the cell. An ordered array also slows an orbital just by mixing in the host's states that it folds nearby, as a random alloy wouldn't. So the slope is divided by that which the same mixture of up to 14 of the nearest would have in the rigid bands. The Fermi level and the edges keep the array's repulsion between those states, except among nearly level ones, whose mean is taken. The optical mass is ne²/ε₀ωp², with ωp unscreened, so a measured plasma edge lies lower by about √ε∞. It has no enhancement by phonons. None of these functionals has the carriers' dynamical screening, which narrows a real doped crystal's gap, and only the hybrid has part of their exchange. The absorption edge is the lowest vertical transition that the carriers don't block, whether or not it's allowed, with no excitons or band tails. The band that holds no carriers is taken to shift as its edge does. The array folds host states near the conduction edge onto each other, and the dopant's self-consistent potential mixes them. The scattering potential is the root-mean-square matrix element between those that first become nearly level, about 1.90 eV from the edge and 0.82 Å⁻¹ apart, times the cell's volume. Where a second band is nearly level at the same wavevector, the mean includes the element with it too, which may be zero by symmetry. In the Born approximation the rate of scattering between them goes as its square. It isn't a mobility, and says nothing of scattering between other states. It's left out where the dopant mixes them strongly with further levels. Levels are from the doped cell's valence edge, and their ranges are over the k-points that were run. The dopant's own are the states with over a quarter of their weight on it, within the energies that were looked at.", "known_error": "The masses missed our check against measured plasma energies: for 10 pairs of host and dopant, HSE06's median error was 32%, and the meta-GGAs' 19 to 34%. In HSE06, Mo in In₂O₃ got no mass, and counts as a miss. P in Ge was within 1%, Sn in In₂O₃ about 10% too light, C in GaAs 45% too heavy, and Nb in SrTiO₃ 65% too light. Two labs' masses for Al in ZnO themselves differ by a factor of 1.8. The rise of the absorption edge, or of the Fermi level over the valence edge, missed our check: for 10 donors in oxides and GaN, HSE06's was always above the measured one, by a median of 0.24 eV, or 82%, and the meta-GGAs' by 0.23 to 0.29 eV. It had the right order in 39 of the 41 pairs of one lab's samples that differ by over 0.05 eV. The gap's narrowing by carriers missed our check: for Si in β-Ga₂O₃ and Zn in GaAs, HSE06 gave only about 12% of that inferred from measurements, and the meta-GGAs about 5%. In our tests on F in ZnO and Al in Si, a cutoff of 620 eV with finer grids moved the meta-GGAs' change of gap, Fermi level and mass by at most 1%. For Al in 54 atoms of Si, a finer k-mesh moved HSE06's by 3%, 1% and under 1%. The array's shape matters. For 147 dopants in two shapes of cell, scaled to one concentration, r²SCAN's change of gap differed by a median of 0.012 eV (28% of it), and for one in ten by over 0.04 eV, or more than its own size. Between two shapes of cell, for 120 donors and acceptors in r²SCAN, the dopant's effect on the Fermi level differed by a median of 0.006 eV (2% of its depth), and for one in ten by over 0.04 eV (9%). Its effect on the mass differed by under 4% of the mass for nine in ten.", "HSE06, a screened hybrid": {"k_mesh": "2×2×2, shifted off Γ", "spin": "It was run without spin.", "outcome": "Each dopant gives 1 free electron to the host's conduction band, or 1.7×10²¹ cm⁻³.", "undoped_gap_eV": 2.827, "gap_change_eV": 0.09, "conduction_edge": {"shift_eV": -0.112, "weight_kept_percent": 93, "on_the_dopant_percent": 3.1}, "valence_edge": {"shift_eV": -0.201, "weight_kept_percent": 72, "on_the_dopant_percent": 2.8, "split_between": [{"shift_eV": -0.201, "weight_percent": 72}, {"shift_eV": 0.55, "weight_percent": 8}]}, "free_electrons": {"with_the_dopant": {"fermi_level_above_the_conduction_edge_eV": 1.589, "fermi_level_above_the_valence_edge_eV": 4.506, "absorption_edge's_rise_eV": 1.911, "optical_mass_in_electron_masses": 0.449, "unscreened_plasma_energy_eV": 2.3}, "undoped_in_a_uniform_background": {"gap_change_eV": -0.156, "fermi_level_above_the_conduction_edge_eV": 1.672, "absorption_edge's_rise_eV": 1.749, "optical_mass_in_electron_masses": 0.418, "unscreened_plasma_energy_eV": 2.38}, "undoped_with_rigid_bands": {"fermi_level_above_the_conduction_edge_eV": 1.62, "absorption_edge's_rise_eV": 1.853, "optical_mass_in_electron_masses": 0.43, "optical_mass_by_axis": {"across c": 0.463, "along c": 0.376}, "unscreened_plasma_energy_eV": 2.35, "states_at_the_fermi_level_per_eV_cm3": 2.1e+21}}, "band_at_the_fermi_surface": {"slope_over_the_undoped_band's": 0.96, "with_only_the_seven_nearest_put_down_to_the_array": 0.95, "with_the_array's_own_slowing": 0.94, "weight_kept_percent": 89, "on_the_dopant_percent": 3.2, "mostly_in_its_shell": "p", "on_the_replaced_atom_when_undoped_percent": 1.5}, "scattering_potential_for_electrons_eV_ang3": 43.0, "impurity_bands_in_the_gap": [{"mean_eV": 0.62, "range_eV": [0.51, 0.77], "filled_percent": 100, "on_the_dopant_percent": 33, "on_its_neighbours_percent": 5, "can_hold_electrons": 6}], "dopant's_own_levels": [{"shell": "p", "lies": "in the gap", "mean_eV": 0.64, "range_eV": [0.51, 0.77], "filled_percent": 100, "on_the_dopant_percent": 34}], "energies_looked_at_eV": [-1.1, 6.4], "notes": ["The dopant's effect on the Fermi level's depth is uncertain, as another method's note shows."]}, "r²SCAN, a meta-GGA": {"k_mesh": "5×5×5, through Γ", "spin": "It was run without spin.", "outcome": "Each dopant gives 1 free electron to the host's conduction band, or 1.7×10²¹ cm⁻³.", "undoped_gap_eV": 1.787, "gap_change_eV": 0.268, "conduction_edge": {"shift_eV": 0.043, "weight_kept_percent": 92, "on_the_dopant_percent": 3.5}, "valence_edge": {"shift_eV": -0.225, "weight_kept_percent": 65, "on_the_dopant_percent": 4.9, "split_between": [{"shift_eV": -0.225, "weight_percent": 65}, {"shift_eV": 0.295, "weight_percent": 14}]}, "free_electrons": {"with_the_dopant": {"fermi_level_above_the_conduction_edge_eV": 1.497, "fermi_level_above_the_valence_edge_eV": 3.553, "absorption_edge's_rise_eV": 2.001, "optical_mass_in_electron_masses": 0.49, "unscreened_plasma_energy_eV": 2.2}, "undoped_in_a_uniform_background": {"gap_change_eV": -0.012, "fermi_level_above_the_conduction_edge_eV": 1.587, "absorption_edge's_rise_eV": 1.812, "optical_mass_in_electron_masses": 0.453, "unscreened_plasma_energy_eV": 2.29}, "undoped_with_rigid_bands": {"fermi_level_above_the_conduction_edge_eV": 1.58, "absorption_edge's_rise_eV": 1.816, "optical_mass_in_electron_masses": 0.454, "optical_mass_by_axis": {"across c": 0.488, "along c": 0.398}, "unscreened_plasma_energy_eV": 2.29, "states_at_the_fermi_level_per_eV_cm3": 2.3e+21}, "rigid_bands'_change_with_spin_orbit_coupling": {"fermi_level's_depth_eV": -0.001, "optical_mass_percent": 0}}, "band_at_the_fermi_surface": {"slope_over_the_undoped_band's": 0.93, "with_only_the_seven_nearest_put_down_to_the_array": 0.92, "with_the_array's_own_slowing": 0.91, "weight_kept_percent": 88, "on_the_dopant_percent": 3.3, "mostly_in_its_shell": "p", "on_the_replaced_atom_when_undoped_percent": 1.5}, "scattering_potential_for_electrons_eV_ang3": 37.0, "impurity_bands_in_the_gap": [{"mean_eV": 0.39, "range_eV": [0.24, 0.54], "filled_percent": 100, "on_the_dopant_percent": 28, "on_its_neighbours_percent": 5, "can_hold_electrons": 6}], "dopant's_own_levels": [{"shell": "p", "lies": "in the gap", "mean_eV": 0.44, "range_eV": [0.28, 0.54], "filled_percent": 100, "on_the_dopant_percent": 32}], "energies_looked_at_eV": [-1.2, 5.6], "notes": ["The dopant's effect on the Fermi level's depth is uncertain. Against the uniform background it's -0.09 eV by the sampled k-points, but -0.06 eV by the two cells' own k-meshes, of a depth of 1.50 eV."]}, "TASK, a meta-GGA made for band gaps": {"k_mesh": "5×5×5, through Γ", "spin": "It was run without spin.", "outcome": "Each dopant gives 1 free electron to the host's conduction band, or 1.7×10²¹ cm⁻³.", "undoped_gap_eV": 2.658, "gap_change_eV": 0.187, "conduction_edge": {"shift_eV": -0.033, "weight_kept_percent": 93, "on_the_dopant_percent": 3.0}, "valence_edge": {"shift_eV": -0.22, "weight_kept_percent": 66, "on_the_dopant_percent": 4.5, "split_between": [{"shift_eV": -0.22, "weight_percent": 66}, {"shift_eV": 0.37, "weight_percent": 13}]}, "free_electrons": {"with_the_dopant": {"fermi_level_above_the_conduction_edge_eV": 1.421, "fermi_level_above_the_valence_edge_eV": 4.266, "absorption_edge's_rise_eV": 1.849, "optical_mass_in_electron_masses": 0.497, "unscreened_plasma_energy_eV": 2.19}, "undoped_in_a_uniform_background": {"gap_change_eV": -0.03, "fermi_level_above_the_conduction_edge_eV": 1.505, "absorption_edge's_rise_eV": 1.716, "optical_mass_in_electron_masses": 0.456, "unscreened_plasma_energy_eV": 2.28}, "undoped_with_rigid_bands": {"fermi_level_above_the_conduction_edge_eV": 1.494, "absorption_edge's_rise_eV": 1.735, "optical_mass_in_electron_masses": 0.458, "optical_mass_by_axis": {"across c": 0.49, "along c": 0.406}, "unscreened_plasma_energy_eV": 2.28, "states_at_the_fermi_level_per_eV_cm3": 2.3e+21}}, "band_at_the_fermi_surface": {"slope_over_the_undoped_band's": 0.92, "with_only_the_seven_nearest_put_down_to_the_array": 0.92, "with_the_array's_own_slowing": 0.91, "weight_kept_percent": 88, "on_the_dopant_percent": 3.3, "mostly_in_its_shell": "p", "on_the_replaced_atom_when_undoped_percent": 1.5}, "scattering_potential_for_electrons_eV_ang3": 45.0, "impurity_bands_in_the_gap": [{"mean_eV": 0.47, "range_eV": [0.34, 0.6], "filled_percent": 100, "on_the_dopant_percent": 28, "on_its_neighbours_percent": 5, "can_hold_electrons": 6}], "dopant's_own_levels": [{"shell": "p", "lies": "in the gap", "mean_eV": 0.49, "range_eV": [0.36, 0.6], "filled_percent": 100, "on_the_dopant_percent": 31}], "energies_looked_at_eV": [-1.2, 6.3], "notes": ["The dopant's effect on the Fermi level's depth is uncertain. Against the uniform background it's -0.08 eV by the sampled k-points, but -0.05 eV by the two cells' own k-meshes, of a depth of 1.42 eV."]}, "LAK, a meta-GGA made for gaps and bonding": {"k_mesh": "5×5×5, through Γ", "spin": "It was run without spin.", "outcome": "Each dopant gives 1 free electron to the host's conduction band, or 1.7×10²¹ cm⁻³.", "undoped_gap_eV": 2.191, "gap_change_eV": 0.262, "conduction_edge": {"shift_eV": 0.038, "weight_kept_percent": 93, "on_the_dopant_percent": 2.9}, "valence_edge": {"shift_eV": -0.224, "weight_kept_percent": 65, "on_the_dopant_percent": 4.7, "split_between": [{"shift_eV": -0.224, "weight_percent": 65}, {"shift_eV": 0.32, "weight_percent": 13}]}, "free_electrons": {"with_the_dopant": {"fermi_level_above_the_conduction_edge_eV": 1.46, "fermi_level_above_the_valence_edge_eV": 3.912, "absorption_edge's_rise_eV": 1.958, "optical_mass_in_electron_masses": 0.49, "unscreened_plasma_energy_eV": 2.2}, "undoped_in_a_uniform_background": {"gap_change_eV": -0.004, "fermi_level_above_the_conduction_edge_eV": 1.542, "absorption_edge's_rise_eV": 1.775, "optical_mass_in_electron_masses": 0.453, "unscreened_plasma_energy_eV": 2.29}, "undoped_with_rigid_bands": {"fermi_level_above_the_conduction_edge_eV": 1.537, "absorption_edge's_rise_eV": 1.774, "optical_mass_in_electron_masses": 0.454, "optical_mass_by_axis": {"across c": 0.489, "along c": 0.397}, "unscreened_plasma_energy_eV": 2.29, "states_at_the_fermi_level_per_eV_cm3": 2.3e+21}}, "band_at_the_fermi_surface": {"slope_over_the_undoped_band's": 0.93, "with_only_the_seven_nearest_put_down_to_the_array": 0.92, "with_the_array's_own_slowing": 0.91, "weight_kept_percent": 88, "on_the_dopant_percent": 3.1, "mostly_in_its_shell": "p", "on_the_replaced_atom_when_undoped_percent": 1.4}, "scattering_potential_for_electrons_eV_ang3": 37.0, "impurity_bands_in_the_gap": [{"mean_eV": 0.4, "range_eV": [0.25, 0.55], "filled_percent": 100, "on_the_dopant_percent": 28, "on_its_neighbours_percent": 5, "can_hold_electrons": 6}], "dopant's_own_levels": [{"shell": "p", "lies": "in the gap", "mean_eV": 0.45, "range_eV": [0.28, 0.55], "filled_percent": 100, "on_the_dopant_percent": 32}], "energies_looked_at_eV": [-1.2, 6.0], "notes": ["The dopant's effect on the Fermi level's depth is uncertain. Against the uniform background it's -0.08 eV by the sampled k-points, but -0.05 eV by the two cells' own k-meshes, of a depth of 1.46 eV."]}, "agreement": "The methods agree on the number of free carriers. At the undoped lattice the gap widens in HSE06, r²SCAN, TASK and LAK. Against the rigid bands', the optical mass changes by no more than 8% in HSE06, r²SCAN and LAK, and rises in TASK. That difference may be due to the correction for the array, rather than to the functionals."}, "run_times": ["PBEsol relaxation of a doped cell in VASP, 6 runs (72 atoms): 361 to 909 s each on 8 vCPUs (AMD EPYC).", "r²SCAN relaxation of a doped cell in VASP, 3 runs (72 atoms): 1,443 to 3,067 s each on 32 vCPUs (AMD EPYC, Intel Xeon).", "r²SCAN relaxation of a doped cell in VASP, 2 runs (48 atoms): 1,195 to 2,206 s each on 16 vCPUs (Intel Xeon).", "r²SCAN bands of the doped cell in VASP (48 atoms): 945 s on 32 vCPUs (AMD EPYC).", "r²SCAN stress of the doped cell in VASP (48 atoms): 1,080 s on 32 vCPUs (AMD EPYC).", "r²SCAN stress of the undoped cell in VASP (48 atoms): 475 s on 32 vCPUs (AMD EPYC).", "r²SCAN bands of the undoped cell in VASP (48 atoms): 468 s on 32 vCPUs (AMD EPYC).", "r²SCAN bands of the undoped cell with carriers in a uniform background in VASP (48 atoms): 519 s on 32 vCPUs (AMD EPYC).", "TASK bands of the doped cell in VASP (48 atoms): 704 s on 32 vCPUs (AMD EPYC).", "TASK bands of the undoped cell in VASP (48 atoms): 448 s on 32 vCPUs (AMD EPYC).", "TASK bands of the undoped cell with carriers in a uniform background in VASP (48 atoms): 723 s on 32 vCPUs (AMD EPYC).", "LAK bands of the doped cell in VASP (48 atoms): 996 s on 32 vCPUs (AMD EPYC).", "LAK bands of the undoped cell in VASP (48 atoms): 436 s on 32 vCPUs (AMD EPYC).", "LAK bands of the undoped cell with carriers in a uniform background in VASP (48 atoms): 501 s on 32 vCPUs (AMD EPYC).", "HSE06 bands of the doped cell in VASP (48 atoms): 2,986 s on 32 vCPUs (Intel Xeon).", "HSE06 bands of the undoped cell in VASP (48 atoms): 1,456 s on 32 vCPUs (Intel Xeon).", "HSE06 bands of the undoped cell with carriers in a uniform background in VASP (48 atoms): 2,995 s on 32 vCPUs (AMD EPYC)."]}